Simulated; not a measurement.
{"formula": "MgGa2Se2S2", "space_group": "R-3m", "property": "point defect", "of": {"defect": "Se vacancy"}, "method": {"name": "r²SCAN+rVV10 supercell at one k-point, searched from several starting structures in PBEsol, corrected for its size, and set against HSE06's band edges", "program": "VASP 6.6.1, with our DFT code for the band edges and the permittivity, and pydefect 0.10.1 for the correction", "known_error": "Seven anion vacancies' levels were 0.6 eV from measured ones on average; formation energies were 0.5 eV off for Schottky and Frenkel pairs, nearly all in halides, and a like calculation of neutral oxygen vacancies was 0.8 eV off."}, "notes": ["Charges from +2 to −2 were calculated, in a supercell of 49 atoms whose images lie 10.1 Å apart. There, at one mean-value k-point, away from Γ, VASP relaxed 13 defect structures with PBEsol, and then, with r²SCAN+rVV10, the best at each charge that the defect held. A relaxation stops, often at its first step in the second functional, once it is predicted to gain under 4 meV more in the first or 8 meV in the second, and that gain is counted. One that runs out of steps may have up to 50 meV left. The size correction (after Kumagai and Oba) uses a static permittivity of 6.6 to 10.4 by axis.", "The remaining notes are on the crystal's structure and ground state.", "The gap in r²SCAN+rVV10 is typically 20 to 30% too narrow, by our tests."], "caution": "Some of these results are doubtful; see the notes after them.", "structure": {"cell": {"a": 3.806, "c": 37.604}, "sites": [["Mg", "3a", 0, 0, 0], ["Ga", "6c", 0, 0, 0.2401], ["Se", "6c", 0, 0, 0.1227], ["S", "6c", 0, 0, 0.2982]], "relaxed_in": "r²SCAN+rVV10", "starting_structure": "a calculated one, made by putting other elements into a structure from the Materials Project or the Crystallography Open Database and relaxing it with the learned potential PET-OMat"}, "values": {"host_band_gap_eV": 2.38, "stable_charges": [2, 0, -1, -2], "further_charges_may_be_stable": true, "transition_levels": [{"charges": "+2/0", "above_valence_band_eV": 0.74, "below_conduction_band_eV": 1.64}, {"charges": "0/-1", "above_valence_band_eV": 1.82, "below_conduction_band_eV": 0.56}, {"charges": "-1/-2", "above_valence_band_eV": 1.94, "below_conduction_band_eV": 0.44}], "formation_energy_with_fermi_level_at_valence_band_top_eV": {"+2": 0.81, "+1": 1.83, "0": 2.29, "-1": 4.11, "-2": 6.05}, "formation_energy_with_fermi_level_in_mid_gap_eV": 2.29, "growth_for_these_energies": {"favours_the_defect": "most", "chemical_potentials_from_elements_at_0_K_eV": {"Se": -0.98}, "in_equilibrium_with": ["solid GaS from the Materials Project", "solid GaSe from the Materials Project", "solid MgS from the Materials Project"]}, "opposite_growth": {"chemical_potentials_from_elements_at_0_K_eV": {"Se": 0.0}, "in_equilibrium_with": ["elemental Se"], "adds_to_formation_energy_eV": 0.98}, "unpaired_electrons": {"+2": 0, "0": 0, "-1": 1, "-2": 0}, "capture_of_a_carrier": {"charge_before": 2, "captures": "electron", "zero_phonon_line_eV": 1.36, "relaxation_energy_eV": 0.83, "mean_phonon_energy_meV": 14, "huang_rhys_factor": 60.4, "classical_barrier_to_nonradiative_capture_eV": 0.08, "emission_peak_if_radiative_eV": 0.53, "emission_width_at_300_K_eV": 0.49}}, "ground_state": {"method": "r²SCAN+rVV10", "program": "our DFT code", "energy_above_hull_meV_per_atom": 0, "magnetic_order": "none"}, "notes_on_the_results": {"notes": ["Aligned by the mean electrostatic potential, HSE06's valence-band top lies 0.36 eV below r²SCAN+rVV10's, and its conduction-band bottom 0.21 eV above r²SCAN+rVV10's, whose gap is 1.81 eV with the supercell's settings. Unless it is said below, a deep level stays put while those edges move, so its depth changes by that edge's shift.", "The level (+2/0) takes more than one electron at once (negative U), and there the charge +1 lies 0.28 eV higher.", "At a charge of +2, its 3 nearest Ga (at first 2.46 Å away) move about 0.55 Å outwards. At a charge of 0, its 3 nearest Ga (at first 2.46 Å away) move by up to 0.5 Å outwards and 0.4 Å inwards. At a charge of −1, with one unpaired electron and 48% of the atoms' spin on two Ga, its 3 nearest Ga (at first 2.46 Å away) move by 0.2 to 0.6 Å inwards. At a charge of −2, its 3 nearest Ga (at first 2.46 Å away) move by 0.3 to 0.7 Å inwards.", "At a charge of +2 the defect can capture an electron from the conduction-band bottom, which frees 1.36 eV. The atoms then move, by 6.9 amu^½ Å in mass-weighted distance, and give 0.83 eV to phonons, so the emission peaks at 0.53 eV. Of that relaxation, 0.10 eV is the correction for the cell's size, mostly for the ions' polarisation beyond it. The motion and its forces are only those within the cell. By the forces that set off that motion, the phonons' mean energy is 14 meV, and so the Huang–Rhys factor is 60. That makes the band 0.25 eV wide at half its height in the cold, and 0.49 eV at 300 K. The two states' parabolas cross 0.08 eV up, which is the classical barrier to capture without light. Any error in HSE06's gap passes into these energies. This capture is at the level (+2/+1), 1.02 eV above the valence-band top and 1.36 eV below the conduction-band bottom. That isn't among the levels above, since the state at a charge of +1 misses being stable by 0.28 eV where it comes nearest. In that state, with one unpaired electron and 45% of the atoms' spin on one Ga, its 3 nearest Ga (at first 2.46 Å away) move by up to 0.5 Å outwards and 0.2 Å inwards. Stiff modes rule the phonons' mean energy, so the Huang–Rhys factor is a lower bound. In our tests in GaN, this method's emission peaks were 0.15 to 0.9 eV too low.", "With the Fermi level at the valence-band top, S on Se's site and a distant vacancy of S together cost 1.7 eV less, so there this vacancy may turn into such a pair.", "The charge −1 is stable by only 0.06 eV, which is within this method's error, so it may not be stable at all."]}, "run_times": {"this_property": ["Our DFT code, r²SCAN single point, 2 runs (7 atoms): 6 s (100 k-points) and 8 s (256 k-points) on 4 vCPUs (AMD EPYC).", "Our DFT code, r²SCAN single point with band energies, 2 runs (7 atoms, 100 k-points): 6 s (bands at 3 k-points) and 10 s (bands at 59 k-points) on 4 vCPUs (AMD EPYC).", "Our DFT code, HSE06 single point with band energies (7 atoms, 100 k-points, bands at 2 k-points): 6.7 min on 16 vCPUs (AMD EPYC).", "Our DFT code, r²SCAN single point with band energies (7 atoms, 128 k-points, bands at 4 k-points): 10 s on 4 vCPUs (Intel Xeon).", "Our DFT code, r²SCAN DFPT Γ-point phonons, permittivity and Born charges with their ground state (7 atoms, 98 k-points, further k-points of its own for the field's response): 14 s on 16 vCPUs (AMD EPYC).", "pydefect, finite-size charge corrections, 16 runs: 2 to 3 s each on 4 vCPUs, summing to 43 s.", "Its runs, timed or not, include those on the perfect crystal, and any on an element, but not those behind its hull of competing phases."]}}